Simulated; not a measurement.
{"formula": "Sm(BH4)3", "space_group": "Fm-3c", "property": "refractive index and optical absorption", "method": {"name": "r²SCAN by independent particles, moved to HSE06's gap, without excitons, local fields, phonons or spin–orbit coupling", "program": "our DFT code", "known_error": "We have no test with 4f electrons held in the core, and in our tests on 54 other crystals with direct gaps over 1.2 eV, it missed the refractive index measured below the gap by 3% on average."}, "notes": ["The 4f electrons of Sm are held in the core, so every transition from or to them is missing, and the real crystal can absorb light below these onsets.", "The remaining notes are on the crystal's structure and ground state.", "Sm is calculated as trivalent, with its 4f electrons held in the core, so their moment and levels are left out. Its PAW file is pslibrary's, regenerated with an added f projector that was set by agreement with VASP.", "Sm's empty 4f level may really lie below the conduction band, and narrow the gap.", "The gap in r²SCAN is usually too narrow, unless a real 4f level lies inside it."], "values": {"refractive_index_at_long_wavelengths": 1.61, "electronic_permittivity": 2.6, "refractive_index_at_589_nm": 1.64, "abbe_number": 34, "onset_of_direct_absorption_at_1_per_μm_eV": 5.82, "onset_above_band_gap_eV": 0.0, "onset_of_direct_absorption_at_10_per_μm_eV": 5.97, "direct_absorption_at_589_nm_per_μm": 0, "efficiency_of_an_ideal_solar_cell_0.5_μm_thick_by_direct_absorption_percent": 0.0}, "structure": {"cell": {"a": 11.236}, "sites": [["Sm", "8b", 0, 0, 0], ["B", "24c", 0.25, 0, 0], ["H", "96i", 0, 0.0909, 0.1899]], "relaxed_in": "r²SCAN", "starting_structure": "a calculated one from the Alexandria database"}, "ground_state": {"method": "r²SCAN", "program": "our DFT code", "energy_above_hull_meV_per_atom": 0, "magnetic_order_without_4f_moments": "none"}, "notes_on_the_results": {"notes": ["Every transition is moved up by 0.80 eV, which makes the least direct gap 5.82 eV, as in HSE06. That is also its band gap.", "The transition across r²SCAN's least direct gap, at Γ, is allowed: its Kane energy 2|p|²/m is 1.97 eV, as a mean over polarisations. Several states lie at each end, and the Kane energy is summed over those at one end.", "Up to 13 eV, the mean ε₂, smoothed by 0.1 eV, has peaks of 3.5 at 7.8 eV, 2.9 at 9.2 eV, 2.1 at 10.3 eV and 3.1 at 11.3 eV.", "The onsets share the error of HSE06's gap. In our tests on crystals other than halides to which it gave 4 to 6 eV, HSE06 missed 14 measured band gaps by 0.4 eV on average, nearly always too narrow, and 28 edges of absorption by as much, either way."]}, "run_times": {"this_property": ["Our DFT code, HSE06 single point with band energies (32 atoms, 16 k-points, bands at 2 k-points): 31 s on 16 vCPUs (Intel Xeon).", "Our DFT code, r²SCAN single point with independent-particle optics (32 atoms, 4×4×4 k-mesh, 125 bands, k·p interpolation between the k-points): 68 s on 4 vCPUs (Intel Xeon).", "Our DFT code, r²SCAN single point with independent-particle optics (32 atoms, 4×4×4 k-mesh, 1 k-point for the optics, 65 empty bands): 16 s on 4 vCPUs (Intel Xeon).", "Together these used 14 vCPU-minutes."]}}